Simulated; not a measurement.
{"formula": "Hf5P2Te4", "space_group": "R-3m", "property": "electric field gradients and quadrupole couplings", "method": {"name": "r²SCAN+rVV10", "program": "dft", "known_error": "In our tests on 74 crystals, 83 quadrupole couplings of various elements lay typically 10% from the measured ones, and within 25% four times in five, though small ones can be far off."}, "notes": ["The gradients are for atoms at rest. Vzz is the tensor's principal value of largest size. A coupling is the size of eQVzz/h, for the isotope's tabulated quadrupole moment Q (Stone, IAEA, INDC(NDS)-0833, 2021). A site's number counts its element's sites in the structure's order.", "Spin–orbit coupling is left out, which can move the gradients at and beside Hf and Te. In our tests it moved some heavy elements' by next to nothing, and Bi's in Bi₂Se₃ by over half."], "caution": "Some of these results are doubtful; see the notes after them.", "values": {"sites": {"Hf1": {"Vzz_1e21_V_per_m2": -1.84, "asymmetry": 0.0, "Vzz_axis": "along c", "isotope": "177Hf", "quadrupole_coupling_size_MHz": 150, "highest_NQR_line_MHz": 32.1}, "Hf2": {"Vzz_1e21_V_per_m2": -0.68, "asymmetry": 0.0, "Vzz_axis": "along c", "isotope": "177Hf", "quadrupole_coupling_size_MHz": 55.3, "highest_NQR_line_MHz": 11.8}, "Hf3": {"Vzz_1e21_V_per_m2": -7.24, "asymmetry": 0.0, "Vzz_axis": "along c", "isotope": "177Hf", "quadrupole_coupling_size_MHz": 590, "highest_NQR_line_MHz": 126}, "P": {"Vzz_1e21_V_per_m2": null}, "Te1": {"Vzz_1e21_V_per_m2": -5.16, "asymmetry": 0.0}, "Te2": {"Vzz_1e21_V_per_m2": 8.04, "asymmetry": 0.0}}}, "structure": {"cell": {"a": 3.774, "c": 61.148}, "sites": [["Hf", "3a", 0, 0, 0], ["Hf", "6c", 0, 0, 0.0638], ["Hf", "6c", 0, 0, 0.4418], ["P", "6c", 0, 0, 0.2477], ["Te", "6c", 0, 0, 0.139], ["Te", "6c", 0, 0, 0.3642]], "relaxed_in": "r²SCAN+rVV10", "starting_structure": "a guess, made by putting other elements into another crystal's structure, and relaxing or resizing it with learned potentials"}, "ground_state": {"method": "r²SCAN+rVV10", "program": "dft", "energy_above_hull_meV_per_atom": 45, "magnetic_order": "none"}, "notes_on_the_results": {"notes": ["In 10²¹ V/m², Vzz comes out as −0.09 (asymmetry 0.00) at P. That isn't given as a value, since it changes much with the k-points.", "At Te1 and Te2, a coarser mesh of k-points may change the gradient by up to a quarter, or by 0.04 × 10²¹ V/m² where it is small."]}, "run_times": {"this_property": ["r²SCAN+rVV10 single point with electric field gradients, 2 runs (11 atoms): 16 s (968 k-points) and 21 s (338 k-points) on 16 vCPUs."]}}